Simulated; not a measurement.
{"formula": "Eu2RuH6", "space_group": "Fm-3m", "property": "magnetocrystalline anisotropy and orbital moments", "method": {"name": "r²SCAN with spin–orbit coupling, by second variation with a local stand-in for r²SCAN's exchange–correlation kernel in the spins' response", "program": "dft", "known_error": "On insulators of Gd and Eu in our tests, the results that passed our checks missed the measured anisotropy by up to 0.4 meV for each such atom."}, "notes": ["The finest k-mesh has 125 points, with 68 empty bands and a smearing of 0.05 eV.", "No self-consistent runs were made, and second variation alone can be far off for an f shell.", "By its cubic symmetry the crystal has no anisotropy of second order.", "The remaining notes are on the crystal's structure and ground state.", "r²SCAN can make the volume of a compound of divalent Eu 5% too small.", "r²SCAN puts europium's filled 4f states too high, so the real gap may be much wider than r²SCAN's.", "r²SCAN can choose the wrong magnetic order, or give one to a crystal that really has none."], "structure": {"cell": {"a": 7.469}, "sites": [["Eu", "8c", 0.25, 0.25, 0.25], ["Ru", "4a", 0, 0, 0], ["H", "24e", 0.2303, 0, 0]], "relaxed_in": "r²SCAN", "starting_structure": "a calculated one from the Materials Project"}, "values": {"anisotropy_constant_MJ_per_m3": null}, "ground_state": {"method": "r²SCAN", "program": "dft", "energy_above_hull_meV_per_atom": 0, "magnetic_order": "ferromagnetic"}, "notes_on_the_results": {"notes": ["None of the figures below is given as a value, since in r²SCAN Eu's f shell has an orbital moment of 0.14 μB against its spin, so it isn't just half filled, and semilocal functionals misjudge f levels that lie so near the Fermi level.", "Spin–orbit coupling is added to the collinear state by second variation. In r²SCAN the spin moments within atomic spheres are Eu 6.76 μB. The net spin moment gives μ₀M = 1.57 T. Without spin–orbit coupling, and on a rough k-mesh, the gap is about 0.3 eV.", "Orbital moments within atomic spheres, in second variation, with the spins along a, and positive where parallel to the atom's spin: Eu −0.143; Ru 0.004 μB."]}, "run_times": {"this_property": ["r²SCAN single point with force-theorem magnetic anisotropy (9 atoms, 5×5×5 k-mesh, spin-polarised): 12 s on 4 vCPUs (AMD EPYC)."]}}